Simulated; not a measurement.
{"formula": "N2O5", "space_group": "P6_3/mmc", "property": "spin–orbit splittings at the band edges", "method": {"name": "r²SCAN with spin–orbit coupling", "program": "dft", "known_error": "In our tests on 11 semiconductors with no atom heavier than tellurium, r²SCAN's split-off energies were typically 5% under the measured ones (in Carrier and Wei, arXiv:cond-mat/0403409), while its gaps are usually too narrow, and its spin splittings have had only one test against measurement (Sakano et al., arXiv:1205.3005)."}, "notes": ["The bands, and so the gap, were made self-consistent with spin–orbit coupling, with no atom moved.", "The crystal has an inversion, which with time reversal keeps every level twofold, so no band's spins are split."], "caution": "The crystal's structure or ground state is in some doubt; see the notes after the results.", "structure": {"cell": {"a": 5.362, "c": 6.357}, "sites": [["N", "2b", 0, 0, 0.25], ["N", "2c", "1/3", "2/3", 0.25], ["O", "4f", "1/3", "2/3", 0.0743], ["O", "6h", 0.8649, 0.7298, 0.25]], "relaxed_in": "r²SCAN+rVV10", "starting_structure": "a measured one from the Crystallography Open Database"}, "values": {"r²SCAN_gap_without_the_coupling_eV": 1.63, "r²SCAN_gap_with_the_coupling_eV": 1.63, "valence_top_at": "Γ", "conduction_bottom_at": "K", "valence_spin_splitting_meV": 0, "valence_spin_splitting_coefficient_α_eV_Å": 0, "conduction_spin_splitting_meV": 0, "conduction_spin_splitting_coefficient_α_eV_Å": 0}, "ground_state": {"method": "r²SCAN+rVV10", "program": "dft", "energy_above_hull_meV_per_atom": 32, "magnetic_order": "none"}, "notes_on_the_results": {"notes": ["Without the coupling, neither edge is a threefold level that lies clear of the other bands, so no split-off energy is given.", "The remaining notes are on the crystal's structure and ground state.", "In our tests on crystals of molecules, so narrow a gap in r²SCAN+rVV10 was typically 25 to 40% narrower than HSE06's, which may itself be too narrow."]}, "run_times": {"this_property": ["r²SCAN single point, 2 runs (14 atoms): 4 s (100 k-points) and 7 s (294 k-points) on 4 vCPUs (Intel Xeon).", "r²SCAN single point with band energies, 3 runs (14 atoms, 100 k-points): from 6 s (bands at 12 k-points) to 9 s (bands at 59 k-points) on 4 vCPUs, summing to 22 s.", "r²SCAN+SOC single point with band energies (14 atoms, 100 k-points, with a search for the band edges over many further k-points): 5 s on 16 vCPUs (AMD EPYC).", "Together these used 3.5 vCPU-minutes."]}}